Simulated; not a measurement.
{"formula": "CsPdCl3", "space_group": "Ibam", "property": "Seebeck coefficient against doping and temperature", "of": {"carriers": "holes"}, "method": {"name": "Boltzmann equation at a constant relaxation time, on r²SCAN's bands with spin–orbit coupling and without rVV10", "program": "The DFT code and BoltzTraP2 26.3.1", "known_error": "In our only tests with gaps over 1 eV in r²SCAN, on three oxides and TiCoSb, whose gaps reach 2.2 eV, it fell short of all 14 measured coefficients, typically by a third. Our checks add no k-points between the lines that a note describes, so a value can occasionally be off by several times what they show, above all where many bands cross near an edge, as in a supercell."}, "notes": ["Each mass is that of one parabolic band with as many holes and the same conductivity or Seebeck coefficient.", "The values without an axis are for grains of all orientations side by side.", "While one sign of carrier conducts, the coefficient depends on how the relaxation time changes with energy, and not on its length. The second set of values has scattering in proportion to the density of states, which in doped crystals missed measurements by more, nearly always falling short, and sometimes had the wrong sign.", "Doping only moves the Fermi level in the static crystal's bands, which is crude at 10²¹ per cm³. Phonon drag and polarons are left out, and whether the crystal can be so doped or so heated isn't calculated.", "The remaining notes are on the crystal's structure and ground state.", "In our tests on compounds of Rh, Ir, Pd, Pt or Au with oxygen or a halogen, the gap in r²SCAN+rVV10 was typically 30 to 50% narrower than HSE06's, which may itself be too wide."], "caution": "Some of these results are doubtful; see the notes after them.", "structure": {"cell": {"a": 10.597, "b": 13.689, "c": 8.204}, "sites": [["Cs", "8g", 0, 0.1767, 0.25], ["Pd", "8j", 0.1462, 0.4487, 0], ["Cl", "8j", 0.062, 0.6064, 0], ["Cl", "8j", 0.1522, 0.0065, 0], ["Cl", "8j", 0.2215, 0.292, 0]], "relaxed_in": "r²SCAN+rVV10", "starting_structure": "a calculated one from the Materials Project"}, "values": {"net_doping_per_cm3": [1e+18, 1e+19, 1e+20, 1e+21], "seebeck_coefficient_microvolt_per_K": {"300 K": [698, 499, 302, 113], "600 K": [778, 580, 382, 187], "900 K": [787, 628, 430, 235]}, "seebeck_coefficient_with_scattering_by_density_of_states_microvolt_per_K": {"300 K": [639, 441, 244, 55], "600 K": [734, 536, 338, 144], "900 K": [734, 596, 399, 206]}, "seebeck_coefficient_by_axis_microvolt_per_K": {"a": {"300 K": [694, 496, 298, 112], "600 K": [775, 576, 378, 183], "900 K": [745, 610, 412, 214]}, "b": {"300 K": [685, 486, 289, 102], "600 K": [760, 561, 363, 165], "900 K": [722, 593, 395, 195]}, "c": {"300 K": [711, 513, 315, 119], "600 K": [792, 594, 396, 202], "900 K": [856, 660, 462, 269]}}, "conductivity_over_relaxation_time_1e18_per_ohm_m_s": {"300 K": [0.0022, 0.022, 0.21, 1.5], "600 K": [0.00092, 0.0092, 0.09, 0.76], "900 K": [0.00061, 0.0059, 0.059, 0.53]}, "conductivity_over_relaxation_time_by_axis_1e18_per_ohm_m_s": {"a": {"300 K": [0.0027, 0.027, 0.26, 1.8], "600 K": [0.0011, 0.011, 0.11, 0.94], "900 K": [0.00072, 0.007, 0.069, 0.62]}, "b": {"300 K": [0.0015, 0.015, 0.15, 0.96], "600 K": [0.00058, 0.0058, 0.056, 0.46], "900 K": [0.00034, 0.0033, 0.032, 0.28]}, "c": {"300 K": [0.0023, 0.023, 0.22, 1.7], "600 K": [0.001, 0.01, 0.1, 0.89], "900 K": [0.00075, 0.0075, 0.074, 0.69]}}, "undoped_seebeck_coefficient_microvolt_per_K": {"900 K": -718}, "undoped_seebeck_coefficient_with_scattering_by_density_of_states_microvolt_per_K": {"900 K": -835}, "undoped_seebeck_coefficient_by_axis_microvolt_per_K": {"a": {"900 K": -825}, "b": {"900 K": -864}, "c": {"900 K": null}}, "undoped_conductivity_over_relaxation_time_1e18_per_ohm_m_s": {"900 K": 0.00023}, "undoped_conductivity_over_relaxation_time_by_axis_1e18_per_ohm_m_s": {"a": {"900 K": 0.00042}, "b": {"900 K": 0.00022}, "c": {"900 K": 5.1e-05}}, "undoped_carriers_of_each_sign_per_cm3": {"900 K": 5.8e+16}, "fermi_level_below_the_valence_band_top_eV": {"300 K": [-0.16, -0.1, -0.04, 0.03], "600 K": [-0.39, -0.27, -0.15, -0.03], "900 K": [-0.63, -0.45, -0.28, -0.09]}, "conductivity_mass_in_electron_masses": {"300 K": [13, 13, 13, 19], "600 K": [31, 31, 31, 37], "900 K": [48, 48, 48, 53]}, "seebeck_mass_in_electron_masses": {"300 K": [4.9, 4.9, 4.8, 4.2], "600 K": [4.5, 4.5, 4.5, 4.3], "900 K": [4.4, 4.4, 4.4, 4.3]}, "highest_power_factor_over_relaxation_time_1e10_W_per_m_K2_s": {"300 K": 2.6, "600 K": 2.7, "900 K": 2.9}, "doping_at_that_power_factor_per_cm3": {"300 K": 4e+20, "600 K": 9e+20, "900 K": 1e+21}, "seebeck_coefficient_at_that_power_factor_microvolt_per_K": {"300 K": 193, "600 K": 196, "900 K": 235}, "gap_of_these_bands_eV": 1.66}, "ground_state": {"method": "r²SCAN+rVV10", "program": "dft", "energy_above_hull_meV_per_atom": 48, "magnetic_order": "none"}, "notes_on_the_results": {"notes": ["The undoped crystal's own electrons and holes change the coefficient by 10 μV/K or more up to 10¹⁸ per cm³ at 900 K, and the second set's often at heavier doping and lower temperature too. Those values hang on the gap, and on giving electrons and holes the same relaxation time. r²SCAN usually makes a gap too narrow. HSE06 gives these bands a gap of 3.05 eV.", "The holes are so heavy that they may hop rather than move in bands, which the calculation assumes.", "The bands have a gap of 1.66 eV, against a gap of 1.69 eV without spin–orbit coupling.", "Within 0.3 eV of their top, the valence bands have maxima at the zone-boundary point k = (0, 1, 0) (one valley), at Γ (one valley, 0.08 eV lower), at the zone-boundary point k = (0.5, 0.5, 0) (one valley, 0.12 eV lower), at the zone-boundary point k = (0.5, 0.5, 0.5) (one valley, 0.13 eV lower) and further off at other points. Here k is in the reciprocal axes of the conventional cell. Valleys with a barrier of under 15 meV between them count as one. Where two bands cross, the interpolation can make the crossing look like a valley.", "The sums count the calculated bands' states within 1.2 eV of the band edges, with BoltzTraP2's limit on the Fermi function's argument (fd._FD_XMAX) set to 60. For the second set, our script finds the mean squared velocity at each energy in bins of 0.005 meV, on up to eight randomly shifted k-meshes.", "BoltzTraP2 interpolated the bands from 534 k-points that symmetry leaves distinct, and misses further points near the edges by about 1 meV. The crystal's lattice planes lie up to 8.4 Å apart, so each k-point near a band edge was put on a line of 16 across the zone, at right angles to those planes. As a check, the sums were repeated with lines of half as many, with other random shifts. That changes the given tables of Seebeck coefficients and conductivities by 3% or less, with a coefficient's size taken as at least 86 μV/K and at most 500. Any that it changes by over 5%, or doesn't give, is null, as is an axis's coefficient wherever its conductivity is. So is any mass or power factor that rests on one, or itself changes by over 10%, or whose best doping isn't settled.", "The undoped values hang on the gap, and the coefficient above all on the assumption that electrons and holes have the same relaxation time. At 900 K they hold only for a perfect crystal, since a real one's defects can outnumber so few carriers. At 300 and 600 K so few carriers cross the gap that they aren't given.", "The highest power factor is sought among the dopings of 10¹⁷ to 10²¹ per cm³ that give the coefficient the carriers' own sign, and leave the Fermi level within 0.5 eV of the gap. At 900 K it is still rising at one of those limits.", "The remaining notes are on the crystal's structure and ground state.", "The crystal lies 48 meV per atom above another structure of this formula, one from the Materials Project in space group Pm-3m."]}, "run_times": {"this_property": ["r²SCAN single point, 2 runs (20 atoms): 16 s (3×3×3 k-mesh) and 25 s (72 k-points) on 4 vCPUs (AMD EPYC).", "r²SCAN single point with band energies (20 atoms, 3×3×3 k-mesh, bands at 35 k-points): 11 s on 16 vCPUs (AMD EPYC).", "r²SCAN single point with band energies (20 atoms, 3×3×3 k-mesh, bands at 4 k-points): 17 s on 4 vCPUs (AMD EPYC).", "r²SCAN+SOC single point with band energies, 3 runs (20 atoms, 3×3×3 k-mesh): from 25 s (bands at 4 k-points) to 54 s (bands at 56 k-points) on 16 vCPUs (Intel Xeon), summing to 1.9 min.", "r²SCAN+SOC single point with band energies, 3 runs (20 atoms, 3×3×3 k-mesh): from 2.0 min (bands at 162 k-points) to 6.5 min (bands at 163 k-points) on 16 vCPUs (Intel Xeon), summing to 15 min.", "BoltzTraP2, band interpolation and Boltzmann transport, 2 runs (20 atoms, 21 bands): 18 s (534 irreducible k-points) and 18 s (242 irreducible k-points) on 4 vCPUs (Intel Xeon).", "BoltzTraP2, band interpolation and search for valleys (20 atoms, 21 bands, 53 irreducible k-points): 2 s on 4 vCPUs (AMD EPYC).", "Together these used 4.7 vCPU-hours."]}}